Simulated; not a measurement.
{"step": "Ru(dmbd)(CO)3* + O* → Ru(CO)3* + CH3C(CH2)C(CH3)CH2O*", "abbreviations": {"dmbd": "2,3-dimethylbutadiene, C6H10"}, "face": "Ru(10-15)", "about": "Part of a network of reactions for the thermal atomic layer deposition of Ru on itself. The slab was cut from the crystal at rev-vdW-DF2's lattice (a = 2.711, c = 4.276 Å), and is 7.2 Å thick, with its lowest 50% of atoms held. It has narrow (0001) terraces, between steps of both close-packed sorts. In rev-vdW-DF2's tests of this slab with Cl, CO and an adatom, a finer k-mesh than the energies' moved an energy of adsorption by up to 0.01 eV (0.6%), a wider cell (where the site was the same) by 0.01 eV (0.6%), and more held layers by 0.13 eV (7.0%), where the percentages are of those energies' mean size.", "method": "Plane-wave PAW DFT in our DFT code. rev-vdW-DF2 made the structures and vibrations, from starts that learned potentials proposed, and r²SCAN+rVV10, optB88-vdW and RPBE are single points on those structures. optB88-vdW is close kin to rev-vdW-DF2, so their agreement shows little, and RPBE has no dispersion, so it binds large fragments too weakly. A star marks what is adsorbed. Each fragment is alone in its cell on a clean face, where a film that grows is crowded and rough. Energies are electronic, with no zero-point energy unless they say so. The slab is Ru100, with its lowest 50 atoms held, in a cell of 1.69 nm² by 25 Å, with a dipole correction. Its k-mesh is 2×2 shifted for structures and 2×2 shifted for energies, which are extrapolated from a Gaussian smearing of 0.2 eV. Each energy had a search for lower electronic states. rev-vdW-DF2's also tested for a magnet, and the other methods have spin only where it found one. Wavenumbers are with the slab held still, so by the reduced mass the stretch of a bond to one of its atoms is too low, by up to about half where that atom is much the lighter. Reactants and products are each at their lowest found, and apart, from runs that aren't among those timed here. For a metal complex that any cycle doses, a whole silane, H2, O2, O3 and N2O, that is only among the forms in which it lands from the gas. Atoms count as bonded within 1.22 times the sum of their covalent radii plus 0.1 Å, and hollows of different stacking aren't told apart.", "search": "The learned potential PET-MAD began 64 scans, and refined the lowest. Another learned potential climbed from 32 copies of the lowest tops. A second search began from a low pose of Ru(dmbd)(CO)3* that DFT had relaxed. DFT tried 2 of the lowest paths, and a lower one may exist. Moves between sites and conformers are taken to be faster than the step. One calculator jumped between all these structures, which is the likely cause of any warning on its trajectory's energy.", "known_errors": ["Against 15 barriers of small molecules on Ru, Rh, Ir and NiAl, derived from measurements (three are those of functionals that match molecular beams, one of them RPBE), the mean absolute error was 0.41 eV (46% of the mean size) in rev-vdW-DF2, 0.50 (55%) in r²SCAN+rVV10, 0.35 (39%) in optB88-vdW and 0.16 (18%) in RPBE. On average rev-vdW-DF2 put the 7 from the gas 0.56 eV (77%) too low, the 5 splittings on the surface 0.29 eV (31%) too low and the 3 recombinations 0.28 eV (22%) too high. In rev-vdW-DF2, 29 differences between them of over 0.2 eV (0.87 on average) were 58% off, and 86% had the right sign. So rev-vdW-DF2 missed our pass mark (0.2 eV and 25%, with differences under 50% off and 85% right in sign). RPBE met it. Trends between faces are barely tested. No measured case had a halogen, a precursor or a large ligand, or was on Mo or a silicide.", "In all 26 whole reactions that were checked against tabulated enthalpies (of metal halides, carbonyls and RuO₄), all four methods put the way from the gaseous precursor to the film too far uphill, by a mean 1.6 to 1.9 eV a molecule (47% to 57% of the mean size). Their spread doesn't show this error, and how it's shared among the steps is unknown.", "A random 162 steps were searched again on PET-MAD alone, about three times as hard and from another seed. In rev-vdW-DF2 its top was over 0.1 eV lower (about 14% of a typical barrier) in 24, and that much higher in 11. Only 10 of the lower ones were converged saddles that lead to the products, and those were at most 0.5 eV lower.", "As a test of the program alone, VASP made r²SCAN+rVV10 single points on the same structures for 1099 steps of smaller fragments without spin. Its barriers differed from our DFT code's by a mean 0.004 eV (0.6% of their mean size), and by at most 0.03."], "outcome": "The top is a saddle that was converged on DFT's forces, with a negative curvature along its mode. DFT relaxations from its two sides gave the structures before and after it. Those could stop at 0.05 eV/Å, so either may be a shelf and no true minimum.", "top_above_the_reactants_eV": {"rev-vdW-DF2": 1.91, "r²SCAN+rVV10": 2.05, "optB88-vdW": 1.88, "RPBE": 1.88, "range": "0.17 eV, 9% of their mean size (0.17 eV without RPBE)"}, "reaction_energy_eV": {"rev-vdW-DF2": 0.33, "r²SCAN+rVV10": 0.42, "optB88-vdW": 0.23, "RPBE": -0.19, "range": "0.61 eV, 209% of their mean size (0.19 eV without RPBE)", "signs": "differ, but only by RPBE's"}, "rates": {"about": "By transition-state theory, at kT/h over the highest in free energy of the top and the two sides, with no tunnelling, diffusion or count of equivalent paths. Where two fragments meet, a constant is per site, and is to be multiplied by both coverages. The adsorbate's atoms vibrate harmonically on a rigid slab, with imaginary modes and those under 50 cm⁻¹ raised to that, which understates the entropy of what is loosely bound.", "°C": [200, 300, 400], "forward": {"rev-vdW-DF2_zero_point_change_to_the_top_eV": -0.04, "rev-vdW-DF2_prefactor_over_the_top_at_300_°C_per_s": "2.6e+13", "log10_rate_constant_per_s": {"rev-vdW-DF2": [-6.6, -3.0, -0.5], "r²SCAN+rVV10": [-8.0, -4.2, -1.5], "optB88-vdW": [-6.2, -2.7, -0.3], "RPBE": [-6.3, -2.8, -0.3], "range": [1.8, 1.5, 1.2], "range_without_RPBE": [1.8, 1.5, 1.2]}}, "backward": {"rev-vdW-DF2_zero_point_change_to_the_top_eV": -0.08, "rev-vdW-DF2_prefactor_over_the_top_at_300_°C_per_s": "3.5e+12", "log10_rate_constant_per_s": {"rev-vdW-DF2": [-3.5, -0.6, 1.4], "r²SCAN+rVV10": [-4.0, -1.1, 1.0], "optB88-vdW": [-4.2, -1.2, 0.9], "RPBE": [-8.7, -4.9, -2.3], "range": [5.2, 4.3, 3.7], "range_without_RPBE": [0.7, 0.6, 0.5]}}}, "in_rev-vdW-DF2": {"apart": {"Ru(dmbd)(CO)3*": "Ru to 5 Ru; C to 2 Ru (×2); C to 1 Ru (×2); O to 1 Ru (×2)", "O*": "O to 2 Ru", "Ru(CO)3*": "Ru to 5 Ru; C to 1 Ru (×2); O to 1 Ru", "CH3C(CH2)C(CH3)CH2O*": "C to 1 Ru (×3); O to 1 Ru"}, "along_the_path": {"before": {"eV_against_the_top_on_the_structures_mesh": -1.2, "parting_Ru1–C11_Å": 2.5, "forming_C2–O24_Å": 2.92, "bonded": "Ru to 5 Ru; C to 1 Ru (×4); O to 1 Ru (×2); C to 3 Ru; O to 4 Ru"}, "top": {"eV_against_the_top_on_the_structures_mesh": 0.0, "parting_Ru1–C11_Å": 2.6, "forming_C2–O24_Å": 1.88, "bonded": "Ru to 5 Ru; C to 1 Ru (×4); O to 1 Ru (×2); C to 3 Ru; O to 2 Ru"}, "after": {"eV_against_the_top_on_the_structures_mesh": -0.65, "parting_Ru1–C11_Å": 3.29, "forming_C2–O24_Å": 1.45, "bonded": "Ru to 5 Ru; C to 1 Ru (×3); O to 1 Ru (×2); C to 3 Ru; O to 2 Ru"}}, "at_the_top": {"bonds_to_the_slab_Å": {"Ru1–Ru(s)": [2.63, 2.73, 2.77, 2.85, 2.93], "C5–Ru(s)": [2.31], "C10–Ru(s)": [2.22], "C11–Ru(s)": [2.2], "C18–Ru(s)": [1.98], "O19–Ru(s)": [2.35], "C22–Ru(s)": [2.17, 2.23, 2.25], "O23–Ru(s)": [2.2], "O24–Ru(s)": [1.92, 2.1]}, "own_bonds_Å": {"C2–C5": 1.43, "C5–C6": 1.52, "C5–C10": 1.5, "C10–C11": 1.44, "C10–C14": 1.52, "Ru1–C18": 2.08, "C18–O19": 1.22, "Ru1–C20": 1.88, "C20–O21": 1.16, "Ru1–C22": 2.04, "C22–O23": 1.25}, "bader_charge_e": -1.75, "bader_charges_e": {"Ru1": 0.49, "C2": 0.12, "C5": -0.1, "C6": 0.01, "C10": -0.08, "C11": -0.21, "C14": 0.03, "C18": 0.58, "O19": -1.1, "C20": 0.91, "O21": -1.12, "C22": 0.37, "O23": -1.07, "O24": -0.83}, "work_function_eV": {"clean": 4.87, "with_it": 4.6}, "d_band_centre_of_the_bonded_atoms_when_clean_eV": -1.42, "largest_move_of_a_slab_atom_Å": 0.18, "wavenumbers_cm-1": "486i 50 59 68 74 90 102 105 121 138 152 160 180 201 224 246 253 273 275 287 293 315 335 340 366 375 400 404 419 431 435 461 480 486 545 569 672 718 846 873 927 970 973 979 1002 1019 1088 1153 1205 1296 1298 1349 1357 1393 1395 1403 1418 1425 1440 1441 1544 1953 2863 2867 2894 2920 2980 2982 3014 3038 3078 3130", "structure_Å": "Ru1 0.00 0.00 0.87; C2 4.22 -3.01 2.57; H3 5.00 -3.54 3.12; H4 3.20 -3.21 2.92; C5 4.55 -1.73 2.03; C6 6.01 -1.34 2.15; H7 6.23 -0.95 3.17; H8 6.67 -2.20 1.97; H9 6.30 -0.55 1.44; C10 3.56 -0.61 2.02; C11 2.15 -0.91 2.02; H12 1.83 -1.95 2.06; H13 1.52 -0.22 2.62; C14 4.02 0.70 2.62; H15 4.91 1.11 2.12; H16 4.26 0.56 3.69; H17 3.22 1.46 2.54; C18 0.07 2.04 1.22; O19 -0.44 3.01 1.75; C20 -1.41 0.06 2.12; O21 -2.23 0.12 2.92; C22 -0.19 -2.01 0.53; O23 -0.09 -3.02 1.25; O24 4.17 -4.38 1.29; Ru(s) -0.58 0.93 -1.52; Ru(s) 0.73 -1.50 -1.44; Ru(s) -1.88 -1.34 -0.67; Ru(s) 1.51 2.03 -0.14; Ru(s) 2.76 -0.40 -0.04; Ru(s) 4.11 -2.73 0.00; Ru(s) 0.15 4.34 -0.09; Ru(s) -0.59 -3.83 -0.74; Ru(s) 5.29 -5.13 -0.09"}}, "notes": ["Whatever has over nine atoms other than H is in a wider cell than the rest. Each energy is taken against its own cell's clean slab."], "run_times": ["a search for a fragment's poses with the learned potential PET-MAD (123 atoms): 3,363 s on 16 vCPUs (Intel Xeon).", "a search for a step's saddles with the learned potential PET-MAD, 2 runs (124 atoms): 3,305 to 8,032 s each on 16 vCPUs (Intel Xeon).", "rev-vdW-DF2 search for a saddle and its ends in our DFT code, with the learned potential PET-MAD choosing the steps, 2 runs (124 atoms): 2,314 to 4,140 s each on 16 vCPUs (Intel Xeon).", "rev-vdW-DF2 relaxation of a slab in our DFT code (100 atoms): 60 s on 16 vCPUs (AMD EPYC).", "rev-vdW-DF2 single point on a slab in our DFT code, with a search for lower electronic states, 3 runs (100 to 124 atoms): 44 to 722 s each on 16 vCPUs (AMD EPYC).", "r²SCAN+rVV10 single point on a slab in our DFT code, with a search for lower electronic states, 2 runs (100 to 124 atoms): 226 to 358 s each on 16 vCPUs (AMD EPYC).", "optB88-vdW single point on a slab in our DFT code, with a search for lower electronic states, 2 runs (100 to 124 atoms): 54 to 97 s each on 16 vCPUs (AMD EPYC).", "RPBE single point on a slab in our DFT code, with a search for lower electronic states, 2 runs (100 to 124 atoms): 59 to 122 s each on 16 vCPUs (Intel Xeon).", "searches for saddles and their ends with a learned potential, and not DFT (124 atoms): 37 s on one shared H100.", "rev-vdW-DF2 relaxation of a held top in our DFT code, with the learned potential PET-MAD choosing the steps (124 atoms): 248 s on 16 vCPUs (Intel Xeon).", "rev-vdW-DF2 force constants of an adsorbate by finite differences in our DFT code, 4 runs (124 atoms): 1,308 to 2,537 s each on 16 vCPUs (AMD EPYC, Intel Xeon)."]}